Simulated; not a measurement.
{"formula": "BaSrRhO3", "space_group": "C2/m", "property": "lattice thermal conductivity", "of": {"temperature_K": 300}, "method": {"name": "the phonons' Boltzmann equation with three-phonon, four-phonon and isotope scattering but none by electrons or spins, and wave-like tunnelling between branches, on forces from r²SCAN", "program": "The DFT code, phono3py 4.13 and FourPhonon 1.3, with our own scripts for the force constants", "known_error": "In our test on six metals, against the lattice's part in published calculations that have the electrons' scattering, three came within 15% and three were about 2 to 4 times too high, and four carbides and nitrides that we checked for their high values were 4 to 9 times too high."}, "notes": ["Ba and Sr are ordered here on sites with like surroundings, over which a real sample may mix them at random. The conductivity is the ordered model's. Scattering by disorder is left out, so the disordered alloy's may be several times lower, above all where it mixes unlike masses.", "The conductivity is a mean over directions, for the perfect lattice as it is at 0 K, whether or not that survives to this temperature.", "The force constants were fitted to the forces in 118 randomly displaced supercells, without the long-range forces of Born charges, which need a gap.", "The forces are those of the ferromagnetic state that was calculated, at 0 K. Heat that the spins carry is left out, and so is their scattering of phonons. That scattering would lower the lattice's part, above all where the spins are disordered.", "In r²SCAN the crystal has no gap, or one of under 0.1 eV. Heat that electrons carry, which is most of a good metal's, is left out, and so is their scattering of phonons. In our test, InAs, InSb and black phosphorus, whose calculated gaps are under 0.1 eV, came within 13% of their measured conductivities. Cu, TiC and θ-TaN came within 15% of the lattice's part in published calculations that have that scattering, but W was 4 times as high. Al was about 2 to 3.5 times as high as published even without it. TiN, HfN, TaC and NbC, which were checked for their high values, were 4 to 9 times as high as published lattice parts.", "The strongest bonds set the cubic forces' share, which says little of a loosely held atom.", "The carriers' medians are weighted by the heat that each mode carries, and that of the free path needn't be the product of the other two. These medians follow whichever modes still carry the heat, so more scattering can raise them.", "Branches are counted from the lowest at each wavevector.", "The phonons' mesh has 546 wavevectors, and a listed mode's share of the heat is that of all its equivalent wavevectors together. The modes nearest Γ also stand for the longer waves that the mesh misses, so their shares, and those of the lowest frequencies, depend on the mesh.", "Tunnelling between branches is in the conductivity, and is left out of the shares of the heat and of the medians.", "The heat capacity and the diffusivity too are the vibrations' alone.", "The supercells' electrons are smeared by 0.2 eV, which weakens any anomaly that comes from the Fermi surface.", "Wavevectors q are in the reciprocal axes of the conventional cell.", "The remaining notes are on the crystal's structure and ground state.", "Without a U, r²SCAN can turn an insulating oxide or halide with moments into a metal.", "r²SCAN can give a metal moments that are too large, or that the real one lacks, and can choose the wrong order."], "caution": "The crystal's structure or ground state is in some doubt; see the notes after the results.", "values": {"conductivity_W_per_m_K": 5.2, "conductivity_by_axis_W_per_m_K": {"a": 4.6, "b": 7.1, "c": 3.8}, "isotopically_pure_conductivity_W_per_m_K": 5.2, "conductivity_in_100_nm_grains_W_per_m_K": 3.6, "conductivity_by_axis_within_one_100_nm_grain_W_per_m_K": {"a": 2.8, "b": 5.4, "c": 2.6}, "frequency_below_which_heat_is_carried_in_100_nm_grains_cm-1": {"50%": 78, "90%": 234}, "percent_of_heat_by_the_lowest_three_branches_in_100_nm_grains": 53, "lattice_thermal_diffusivity_mm2_per_s": 2.3, "isochoric_heat_capacity_MJ_per_m3_K": 2.23, "heat_carriers": {"median_free_path_nm": 32, "median_speed_km_per_s": 2.6, "median_lifetime_ps": 11, "percent_of_heat_capacity_that_carries_half_the_heat": 1.1}, "frequency_below_which_heat_is_carried_cm-1": {"50%": 57, "90%": 198}, "percent_of_heat_by_frequency_cm-1": {"0 to 50": 41, "50 to 100": 33, "100 to 150": 11, "150 to 200": 6, "200 to 250": 4, "250 to 300": 2, "over 300": 4}, "percent_of_heat_by_branch": {"1": 18, "2": 28, "3": 21, "4": 3, "5": 2, "6": 3, "7 to 36": 25}, "modes_that_carry_the_most_heat": [{"branch": 2, "at": "q = (1/3, 0, 0)", "equivalent_wavevectors": 2, "frequency_cm-1": 23, "speed_km_per_s": 2.7, "lifetime_ps": 160, "percent_of_heat": 3.9}, {"branch": 2, "at": "q = (0, 1/13, 0)", "equivalent_wavevectors": 2, "frequency_cm-1": 19, "speed_km_per_s": 2.9, "lifetime_ps": 170, "percent_of_heat": 3.8}, {"branch": 3, "at": "q = (0, 0, 1/7)", "equivalent_wavevectors": 2, "frequency_cm-1": 30, "speed_km_per_s": 4.5, "lifetime_ps": 60, "percent_of_heat": 3.1}, {"branch": 3, "at": "q = (0, 1/13, 0)", "equivalent_wavevectors": 2, "frequency_cm-1": 42, "speed_km_per_s": 5.7, "lifetime_ps": 30, "percent_of_heat": 2.5}, {"branch": 3, "at": "q = (1/3, 0, 0)", "equivalent_wavevectors": 2, "frequency_cm-1": 47, "speed_km_per_s": 5.2, "lifetime_ps": 24, "percent_of_heat": 2.2}, {"branch": 3, "at": "q = (1/3, 1/13, 0)", "equivalent_wavevectors": 4, "frequency_cm-1": 57, "speed_km_per_s": 4.8, "lifetime_ps": 18, "percent_of_heat": 2.1}, {"branch": 2, "at": "q = (0, 1/13, 1/7)", "equivalent_wavevectors": 4, "frequency_cm-1": 29, "speed_km_per_s": 3.0, "lifetime_ps": 49, "percent_of_heat": 2.1}, {"branch": 3, "at": "q = (1/3, 0, −1/7)", "equivalent_wavevectors": 2, "frequency_cm-1": 45, "speed_km_per_s": 4.8, "lifetime_ps": 28, "percent_of_heat": 2.1}], "heat_capacity_weighted_anharmonic_linewidth_percent_of_frequency": 2.3, "cubic_forces_at_classical_thermal_displacements_percent_of_harmonic": 18, "four_phonon_percent_of_heat_carrying_phonons_scattering": 6, "tunnelling_percent_of_conductivity": 4}, "structure": {"cell": {"a": 13.693, "b": 3.893, "c": 7.561, "beta": 105.91}, "sites": [["Ba", "4i", 0.1446, 0, 0.0747], ["Sr", "4i", 0.1501, 0, 0.5723], ["Rh", "4i", 0.5, 0, 0.2687], ["O", "4i", 0.0002, 0, 0.7287], ["O", "4i", 0.3412, 0, 0.6558], ["O", "4i", 0.3423, 0, 0.1876]], "relaxed_in": "r²SCAN", "starting_structure": "a calculated one from the Alexandria database"}, "ground_state": {"method": "r²SCAN", "program": "dft", "energy_above_hull_meV_per_atom": 29, "magnetic_order": "ferromagnetic", "kind_of_order_is_decided_in_this_method": false}, "notes_on_the_results": {"notes": ["The conductivity would be 7% higher without four-phonon scattering, and 1% lower in the relaxation-time approximation.", "Our own correction for the longest sound waves, which phono3py's mesh samples poorly, gives 14% of the conductivity.", "The grains' walls are taken to scatter every phonon. The conductivity in grains includes 0.21 W/(m K) of tunnelling, which was calculated again with the walls' scattering added to the modes' widths. The values by axis within one grain include tunnelling.", "Tunnelling isn't calculated again for the mean values without four-phonon scattering and with one isotope of each element, but is held at 0.21 W/(m K).", "By the fitted force constants, the lowest optical mode at Γ is 77 cm⁻¹, moving the atoms mostly along b, with 96% of its kinetic energy on Ba; and the lowest mode of the waves that double the cell, at q = (0, 0, 1/2), is 53 cm⁻¹, moving the atoms mostly along b, with 77% of its kinetic energy on Ba and 16% on Rh. A mode can be low because its atoms are heavy, so these shares needn't show which atom is held most loosely.", "A separate calculation of its harmonic spectrum, by frozen waves, found no imaginary mode at its own wavevectors.", "The remaining notes are on the crystal's structure and ground state.", "The magnetic order is undecided, since the lowest states are too close to rank with confidence.", "The ground state leaves out spin–orbit coupling, which is strong on Rh, and can change or remove the moments, and with them the order and any gap."]}, "run_times": {"this_property": ["Drawing of randomly displaced supercells: 1 s on 4 vCPUs (AMD EPYC).", "r²SCAN single point, 122 runs (spin-polarised): from 24 s (48 atoms, 18 k-points) to 3.3 min (48 atoms, 36 k-points) on 16 vCPUs, summing to 1.8 h.", "phono3py and FourPhonon, phonon Boltzmann transport with three-phonon scattering and randomly sampled four-phonon processes, after a fit of force constants to given forces (12 atoms, 546 three-phonon q-points): 3.3 min on 16 vCPUs (Intel Xeon).", "Together these used 30 vCPU-hours."]}}